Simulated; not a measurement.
{"formula": "NiPtO2", "space_group": "R-3m", "property": "electric field gradients and quadrupole couplings", "method": {"name": "r²SCAN+U (U = 2.4 eV on Ni)", "program": "our DFT code", "known_error": "In our tests on 74 crystals, none a known magnet or with a U, 83 quadrupole couplings lay typically 10% from the measured ones, but small ones can be far off, and in four salts with nearly degenerate d orbitals Fe's Mössbauer splittings were mostly 1.6 to 3 times too large."}, "notes": ["The gradients are for atoms at rest. Vzz is the tensor's principal value of largest size. A coupling is the size of eQVzz/h, for the isotope's tabulated quadrupole moment Q (Stone, IAEA, INDC(NDS)-0833, 2021).", "Spin–orbit coupling is left out, which can move the gradients at and beside Pt. In our tests it moved some heavy elements' by next to nothing, and Bi's in Bi₂Se₃ by over half.", "The gradient at Ni is less sure than the known error says. In our repeats of gradients over 0.3 × 10²¹ V/m² that passed our other checks, our DFT code's and VASP's sizes differed by over a quarter at 17 of 48 sites of Ni and 12 of 44 of Ir, against 4% of all others.", "The gradients are those of the magnetic state, whose order, uneven filling of the orbitals or slight distortion can give a site a gradient or an asymmetry that the structure's symmetry forbids. Where it makes a site's atoms differ, the largest is given. An NQR line leaves out the hyperfine field of that order, which would split it.", "The remaining notes are on the crystal's structure and ground state.", "r²SCAN+U can choose the wrong magnetic order, or give one to a crystal that really has none."], "caution": "Some of these results are doubtful; see the notes after them.", "structure": {"cell": {"a": 2.886, "c": 18.018}, "sites": [["Ni", "3a", 0, 0, 0], ["Pt", "3b", 0, 0, 0.5], ["O", "6c", 0, 0, 0.3918]], "relaxed_in": "r²SCAN+U (U = 2.4 eV on Ni)", "starting_structure": "a calculated one from the Materials Project"}, "values": {"sites": {"Ni": {"Vzz_1e21_V_per_m2": 1.17, "asymmetry": 0.0, "isotope": "61Ni", "quadrupole_coupling_size_MHz": 4.57, "highest_NQR_line_MHz": 2.29}, "Pt": {"Vzz_1e21_V_per_m2": null}, "O": {"Vzz_1e21_V_per_m2": 5.19, "asymmetry": 0.0, "Vzz_axis": "along c (towards a neighbouring Pt)", "isotope": "17O", "quadrupole_coupling_size_MHz": 3.21, "highest_NQR_line_MHz": 0.964}}}, "ground_state": {"method": "r²SCAN+U", "program": "our DFT code", "energy_above_hull_meV_per_atom": 2, "magnetic_order": "ferromagnetic"}, "notes_on_the_results": {"notes": ["In 10²¹ V/m², Vzz comes out as −14.5 (asymmetry 0.00) at Pt. That isn't given as a value, since it's what is left of large parts that cancel, on which our codes have disagreed.", "By Löwdin's projections, O's p orbital along the axis of Vzz holds 1.60 electrons, and the two across it 1.72 each on average. These counts move charge from anions to cations, so they compare only between sites with like neighbours, and to about 0.03 electron. In our tests an imbalance of under 0.2 electron followed the gradient poorly.", "At Ni, a coarser mesh of k-points may change the gradient by up to a quarter, or by 0.04 × 10²¹ V/m² where it is small.", "The remaining notes are on the crystal's structure and ground state.", "The electrons with a U may settle in several states, and this is the lowest that a search found in this cell.", "The crystal comes out as a metal with its U, which suits insulators: a U favours moments, and an order of charges or orbitals that would open a gap can be missed."]}, "run_times": {"this_property": ["Our DFT code, r²SCAN+U single point with electric field gradients, 2 runs (4 atoms, spin-polarised): 39 s (10,976 k-points) and 78 s (25,600 k-points) on 16 vCPUs (AMD EPYC).", "Our DFT code, r²SCAN+U single point (4 atoms, 5,776 k-points, spin-polarised): 36 s on 16 vCPUs (AMD EPYC).", "Together these used 41 vCPU-minutes."]}}